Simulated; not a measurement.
{"material": "Pm-3m Sc₃InN(100) on I4/mmm Y₂BiO₂(001)", "family": "joints between two conductors", "design": {"substrate": "Y2BiO2", "film": "Sc3InN", "fit": 1}, "method": "One abrupt interface between two stoichiometric slabs in vacuum, at 0 K, with the film strained to the substrate. Indices are on the axes of each space group's standard setting. Each crystal was relaxed beforehand in r²SCAN+rVV10 in VASP. The learned potential PET-MAD ranked its faces and endings, and with D3 chose the arrangement, and but for magnetic metals and some other magnets set the film's thinning and inner displacements and each slab's far face, which DFT holds as they are. r²SCAN+rVV10 in our DFT code (PAW, 480 eV, dipole correction) relaxed up to 6 Å on each side of the interface, and the same atoms of each slab alone, for up to three pairs of endings. The values are those of the pair with the highest work of separation less the cost of its two cuts, which is the potential's less what the bare slabs gain in DFT.", "check_against_measurements": {"summary": "The works were compared with published values for 30 pairs. The 6 pairs of solid elements, whose values rest on estimated surface energies, were 0.27 J/m² off (root mean square), but the 24 of a metal on a carbide, nitride or boride, mostly measured as liquid drops and then raised by 28% (the median by which the solid metals' calculated surface energies exceed their liquids' measured surface tensions), were 1.3 J/m² too high on average, and their differences hardly beat predicting none (1.15 against 1.26 J/m²). The work functions of 41 faces, nearly all of elements, were 0.31 eV off, and 0.11 eV too low on average. Works between other compounds, and the distance, are unchecked. About a fifth of the library was added after this comparison: most of its magnets, ordered alloys and semimetals, every crystal of over 24 atoms, and those with Pr, Nd or a noble gas.", "properties": {"work of separation": {"bar": "missed, with an error in a change of 1.18 J/m², against a bar of 0.45 and 1.44 for predicting no change", "least_change_taken_as_resolved": "1.45 J/m²"}, "contact potential": {"bar": "missed, with an error in a change of 0.41 eV, against a bar of 0.30 and 0.82 for predicting no change", "least_change_taken_as_resolved": "0.45 eV"}}}, "warnings": ["Nothing tests how far the two crystals would react in time, or whether this interface could be grown. Other faces, endings or oxygen contents can give very different values."], "caution": "Some of these results are doubtful; see the notes after them.", "substrate": {"formula": "Y2BiO2", "space_group": "I4/mmm", "lattice_lengths_A": [3.855, 3.855, 13.401], "face": "(001)", "cells_in_the_ending": 1, "outer_planes_before_relaxing": "Bi, Y at 2.2 Å", "on_the_relaxed_bare_face": "each element's outermost atom lies at a depth of 0.0 Å for Bi, 2.5 Å for Y and 3.5 Å for O", "bare_work_function_eV": 4.98}, "film": {"formula": "Sc3InN", "space_group": "Pm-3m", "lattice_lengths_A": [4.453, 4.453, 4.453], "face": "(100)", "cells_in_the_ending": 1, "outer_planes_before_relaxing": "Sc₂N, ScIn at 2.2 Å", "on_the_relaxed_bare_face": "each element's outermost atom lies at a depth of 0.0 Å for Sc, 0.2 Å for N and 2.3 Å for In", "note": "The lattice lengths are the unstrained crystal's, and the bare levels the strained film's.", "bare_work_function_eV": 3.33}, "fit": "4 cells of Sc₃InN(100) on 5 of Y₂BiO₂(001), with [001] along [2-10], in 74.3 Å² and 110 atoms; the film is strained by −3.2% and −3.2% in the plane and +2.5% along its normal", "values": {"work_of_separation_J_per_m2": 2.3, "shortest_distance_across_A": 2.93, "contact_potential_eV": -1.66}, "standard_errors": {}, "definitions": {"work_of_separation_J_per_m2": "The energy to part the interface into two relaxed slabs, with the film still strained.", "shortest_distance_across_A": "The shortest distance between an atom of the substrate and one of the film.", "contact_potential_eV": "The film's work function less the substrate's, on the bare faces that join."}, "search": ["the learned potential PET-MAD, with D3's dispersion, relaxed 32 placings of 4 pairs of endings, and has a work of separation of 2.43 J/m² for this one", "Y₂BiO₂ ends, before relaxing and in one cell of its face, in Bi, Y at 2.2 Å", "Sc₃InN ends, before relaxing and in one cell of its face, in Sc₂N, ScIn at 2.2 Å"], "other_endings": ["in the same DFT with Sc₃InN ending in ScIn, Sc₂N at 2.2 Å, which ranks 0.76 J/m² behind: contact potential −1.35 eV and work of separation 1.56 J/m², with a bare work function of 3.63 eV for Sc₃InN and In–Bi nearest across (its joined cell's furthest atom, of Bi, moved 0.40 Å)", "in the same DFT with Y₂BiO₂ ending in Y, O₂ at 1.1 Å, Y at 2.2 Å and Sc₃InN ending in ScIn, Sc₂N at 2.2 Å, which ranks 0.82 J/m² behind: contact potential −0.46 eV and work of separation 1.60 J/m², with a bare work function of 4.09 eV for Y₂BiO₂, a bare work function of 3.63 eV for Sc₃InN and In–Y nearest across (its joined cell's furthest atom, of In, moved 0.20 Å)"], "bonding": "shortest distance across 2.93 Å (Sc–Bi, the film's atom first); contacts within 1.17 times their covalent radii and 0.7 Å of both atoms' shortest: Sc–Bi 22.9 per nm² at 2.93–3.47 Å", "structure": {"cell_A": [[3.855, 7.71, 0.0], [-7.71, 3.855, 0.0], [0.0, 0.0, 38.4]], "symbols": "Y O O Y Bi Y O O Y Bi Y O O Y Bi Y O O Y Bi Y O O Y Bi Y O O Y Bi Y O O Y Bi Y O O Y Bi Y O O Y Bi Y O O Y Bi Sc In Sc Sc N Sc In Sc Sc N Sc In Sc Sc N Sc In Sc Sc N Sc In Sc Sc N Sc In Sc Sc N Sc In Sc Sc N Sc In Sc Sc N Sc In Sc Sc N Sc In Sc Sc N Sc In Sc Sc N Sc In Sc Sc N", "substrate_atoms": 50, "positions_from_the_learned_potential_A": [[-1.93, 5.79, 6.8], [-1.93, 7.71, 7.77], [-0.0, 5.79, 7.77], [-0.0, 7.71, 8.99], [-1.93, 5.78, 11.06], [-0.01, 7.72, 13.22], [-0.01, 5.79, 14.32], [-1.93, 7.74, 14.4], [-1.91, 5.77, 15.4], [-3.11, 3.77, 17.67], [-1.93, 9.64, 6.8], [-5.78, 3.86, 7.77], [-3.86, 1.93, 7.77], [-3.86, 3.86, 8.99], [-1.93, 9.64, 11.06], [-3.87, 3.86, 13.19], [-3.87, 1.93, 14.35], [-5.79, 3.84, 14.36], [-1.92, 9.65, 15.48], [-3.94, 9.07, 18.0], [-5.79, 5.79, 6.8], [1.93, 3.86, 7.77], [-3.86, 5.79, 7.77], [-3.86, 7.71, 8.99], [-5.78, 5.78, 11.06], [-3.82, 7.75, 13.2], [-3.84, 5.81, 14.32], [1.93, 3.91, 14.27], [-5.81, 5.83, 15.25], [-5.9, 5.07, 18.16], [1.92, 5.79, 6.8], [1.93, 7.71, 7.77], [-3.86, 9.64, 7.77], [3.85, 7.71, 8.99], [1.93, 5.78, 11.06], [-3.86, 11.52, 13.18], [-3.84, 9.64, 14.38], [1.93, 7.68, 14.37], [1.9, 5.77, 15.43], [-0.08, 3.57, 17.47], [-1.93, 1.93, 6.8], [-1.93, 3.86, 7.77], [-0.0, 1.93, 7.77], [-0.0, 3.86, 8.99], [-1.93, 1.93, 11.06], [-0.01, 3.89, 13.13], [-0.01, 1.92, 14.2], [-1.93, 3.87, 14.25], [-1.91, 1.95, 15.32], [-0.08, 7.38, 17.81], [-2.99, 6.28, 31.6], [-5.88, 5.32, 31.53], [-4.91, 7.24, 29.38], [-3.95, 4.35, 29.37], [-2.99, 6.28, 29.35], [-2.98, 6.28, 27.1], [-5.88, 5.32, 27.07], [-4.91, 7.24, 24.83], [-3.95, 4.35, 24.83], [-2.99, 6.28, 24.83], [-2.93, 6.31, 22.55], [-5.88, 5.32, 22.59], [-4.85, 7.31, 20.14], [-4.03, 4.38, 20.39], [-2.96, 6.26, 20.43], [-1.06, 10.13, 31.6], [-3.95, 9.17, 31.53], [-2.98, 11.1, 29.38], [-2.02, 8.2, 29.37], [-1.06, 10.13, 29.35], [-1.06, 10.14, 27.1], [-3.95, 9.17, 27.07], [-2.99, 11.1, 24.83], [-2.02, 8.21, 24.83], [-1.06, 10.14, 24.83], [-1.06, 10.07, 22.57], [-3.96, 9.17, 22.55], [-3.06, 10.96, 20.2], [-1.91, 8.13, 20.07], [-1.08, 10.1, 20.46], [0.87, 4.35, 31.6], [-2.03, 3.39, 31.53], [-1.06, 5.32, 29.38], [-0.1, 2.42, 29.37], [0.87, 4.35, 29.35], [0.87, 4.35, 27.1], [-2.02, 3.39, 27.07], [-1.06, 5.32, 24.83], [-0.1, 2.43, 24.83], [0.87, 4.35, 24.83], [0.86, 4.4, 22.55], [-2.02, 3.39, 22.53], [-1.13, 5.16, 19.88], [-0.01, 2.39, 20.28], [0.91, 4.39, 20.47], [2.79, 8.21, 31.6], [-0.1, 7.24, 31.53], [0.87, 9.17, 29.38], [1.83, 6.28, 29.37], [2.8, 8.2, 29.35], [2.8, 8.21, 27.1], [-0.09, 7.24, 27.07], [0.87, 9.17, 24.83], [1.83, 6.28, 24.83], [2.8, 8.21, 24.83], [2.75, 8.19, 22.54], [-0.09, 7.25, 22.53], [-2.96, 1.61, 19.98], [1.72, 6.34, 20.05], [2.76, 8.24, 20.4]], "relaxed_positions_A": [[-1.93, 5.79, 6.8], [-1.93, 7.71, 7.77], [-0.0, 5.79, 7.77], [-0.0, 7.71, 8.99], [-1.93, 5.78, 11.06], [-0.0, 7.72, 13.22], [-0.01, 5.78, 14.31], [-1.91, 7.73, 14.42], [-1.89, 5.75, 15.42], [-3.11, 3.61, 17.69], [-1.93, 9.64, 6.8], [-5.78, 3.86, 7.77], [-3.86, 1.93, 7.77], [-3.86, 3.86, 8.99], [-1.93, 9.64, 11.06], [-3.86, 3.86, 13.19], [-3.86, 1.93, 14.33], [-5.77, 3.84, 14.36], [-1.89, 9.65, 15.5], [-3.97, 9.07, 18.03], [-5.79, 5.79, 6.8], [1.93, 3.86, 7.77], [-3.86, 5.79, 7.77], [-3.86, 7.71, 8.99], [-5.78, 5.78, 11.06], [-3.8, 7.76, 13.22], [-3.82, 5.81, 14.33], [1.95, 3.91, 14.27], [-5.79, 5.83, 15.25], [-5.99, 5.04, 18.14], [1.92, 5.79, 6.8], [1.93, 7.71, 7.77], [-3.86, 9.64, 7.77], [3.85, 7.71, 8.99], [1.93, 5.78, 11.06], [-3.85, 11.52, 13.19], [-3.82, 9.65, 14.41], [1.94, 7.69, 14.37], [1.91, 5.78, 15.44], [-0.04, 3.73, 17.54], [-1.93, 1.93, 6.8], [-1.93, 3.86, 7.77], [-0.0, 1.93, 7.77], [-0.0, 3.86, 8.99], [-1.93, 1.93, 11.06], [0.01, 3.89, 13.14], [0.0, 1.92, 14.23], [-1.92, 3.86, 14.25], [-1.91, 1.96, 15.33], [-0.09, 7.36, 17.8], [-3.02, 6.26, 31.63], [-5.91, 5.3, 31.56], [-4.94, 7.23, 29.41], [-3.98, 4.33, 29.41], [-3.02, 6.26, 29.38], [-3.01, 6.26, 27.13], [-5.91, 5.3, 27.1], [-4.94, 7.23, 24.86], [-3.98, 4.33, 24.86], [-3.02, 6.26, 24.86], [-2.99, 6.28, 22.58], [-5.92, 5.3, 22.61], [-4.91, 7.26, 20.2], [-4.04, 4.35, 20.38], [-3.0, 6.25, 20.48], [-1.09, 10.12, 31.63], [-3.98, 9.15, 31.56], [-3.01, 11.08, 29.41], [-2.05, 8.19, 29.41], [-1.09, 10.11, 29.38], [-1.09, 10.12, 27.13], [-3.98, 9.15, 27.1], [-3.02, 11.08, 24.86], [-2.05, 8.19, 24.86], [-1.09, 10.12, 24.86], [-1.1, 10.07, 22.6], [-3.99, 9.15, 22.6], [-3.08, 10.98, 20.27], [-1.98, 8.13, 20.1], [-1.11, 10.08, 20.51], [0.84, 4.33, 31.63], [-2.06, 3.37, 31.56], [-1.09, 5.3, 29.41], [-0.13, 2.4, 29.41], [0.84, 4.33, 29.38], [0.84, 4.34, 27.13], [-2.05, 3.37, 27.1], [-1.09, 5.3, 24.86], [-0.13, 2.41, 24.86], [0.84, 4.33, 24.86], [0.84, 4.37, 22.6], [-2.05, 3.37, 22.58], [-1.13, 5.19, 20.06], [-0.08, 2.4, 20.29], [0.87, 4.37, 20.54], [2.76, 8.19, 31.63], [-0.13, 7.23, 31.56], [0.84, 9.15, 29.41], [1.8, 6.26, 29.41], [2.77, 8.19, 29.38], [2.77, 8.19, 27.13], [-0.13, 7.22, 27.1], [0.84, 9.15, 24.86], [1.8, 6.26, 24.86], [2.77, 8.19, 24.86], [2.74, 8.17, 22.58], [-0.13, 7.22, 22.56], [-3.0, 1.54, 20.12], [1.73, 6.3, 20.09], [2.73, 8.21, 20.47]], "largest_force_eV_per_A": 0.043}, "notes_on_the_results": {"warnings": ["The joined cell has rearranged, moving an atom of Bi in Y₂BiO₂ by 2.1 Å, and another search could end elsewhere.", "The crystals have begun to react or mix, and the values include that. These atoms have lost at least half of their shortest bonds to their own crystal, and are bonded to the other: 2 Bi of Y₂BiO₂ (from Y to Sc)."]}, "run_times": ["structure search with the learned potential PET-MAD and D3 (110 atoms): 161 s on 16 vCPUs (Intel Xeon).", "r²SCAN+rVV10 relaxation of a slab in our DFT code (110 atoms): 880 s on 16 vCPUs (AMD EPYC).", "r²SCAN+rVV10 single point of a slab in our DFT code, 2 runs (110 atoms): 808 to 825 s each on 16 vCPUs (AMD EPYC).", "r²SCAN+rVV10 relaxation of a slab in our DFT code, 5 runs (50 to 110 atoms): 48 to 192 s each on 16 vCPUs (AMD EPYC, Intel Xeon).", "r²SCAN+rVV10 single point of a slab in our DFT code, 5 runs (50 to 110 atoms): 64 to 268 s each on 16 vCPUs (AMD EPYC).", "r²SCAN+rVV10 relaxation of a slab in our DFT code (110 atoms): 2,128 s on 16 vCPUs (AMD EPYC)."]}